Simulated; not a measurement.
{"formula": "Sr3In2F12", "space_group": "P4/mbm", "property": "spin–orbit splittings at the band edges", "method": {"name": "r²SCAN with spin–orbit coupling", "program": "dft", "known_error": "In our tests on 11 semiconductors with no atom heavier than tellurium, r²SCAN's split-off energies were typically 5% under the measured ones (in Carrier and Wei, arXiv:cond-mat/0403409), while its gaps are usually too narrow, and its spin splittings have had only one test against measurement (Sakano et al., arXiv:1205.3005)."}, "notes": ["The bands, and so the gap, were made self-consistent with spin–orbit coupling, with no atom moved.", "The crystal has an inversion, which with time reversal keeps every level twofold, so no band's spins are split.", "Coordinates of k are in the reciprocal axes of the conventional cell.", "The remaining notes are on the crystal's structure and ground state.", "The gap of a halide in r²SCAN is typically 25 to 35% too narrow, by our tests."], "structure": {"cell": {"a": 9.121, "c": 5.453}, "sites": [["Sr", "2a", 0, 0, 0], ["Sr", "4h", 0.1786, 0.6786, 0.5], ["In", "4g", 0.3647, 0.8647, 0], ["F", "4f", 0, 0.5, 0.2384], ["F", "4g", 0.1949, 0.6949, 0], ["F", "16l", 0.0587, 0.2162, 0.264]], "relaxed_in": "r²SCAN", "starting_structure": "a calculated one from the Open Quantum Materials Database"}, "values": {"r²SCAN_gap_without_the_coupling_eV": 5.72, "r²SCAN_gap_with_the_coupling_eV": 5.72, "valence_top_at": "near k = (0.33, 0.25, 0.5)", "conduction_bottom_at": "Γ", "valence_spin_splitting_meV": 0, "valence_spin_splitting_coefficient_α_eV_Å": 0, "conduction_spin_splitting_meV": 0, "conduction_spin_splitting_coefficient_α_eV_Å": 0}, "ground_state": {"method": "r²SCAN", "program": "dft", "energy_above_hull_meV_per_atom": 16, "magnetic_order": "none"}, "notes_on_the_results": {"notes": ["Without the coupling, neither edge is a threefold level that lies clear of the other bands, so no split-off energy is given."]}, "run_times": {"this_property": ["r²SCAN+SOC single point with band energies (34 atoms, 24 k-points, with a search for the band edges over many further k-points): 22 s on 16 vCPUs (AMD EPYC)."]}}